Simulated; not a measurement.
{"material": "amorphous Mg₁O₀.₇₃N₀.₁₈ on monolayer WSe₂", "family": "amorphous insulators on monolayer channels", "design": {"channel": "WSe2", "host": "Mg", "guest": null, "share": 0.3, "nitrogen": 0.2}, "what": "one periodic stack of amorphous Mg₁O₀.₇₃N₀.₁₈ and monolayer WSe₂, with two interfaces", "formula": "Mg84W12H8N16O64Se24", "method": "A stack is periodic, with one perfect trigonal prismatic sheet of 12 formula units between the two faces of a film of the insulator. The film was melted and quenched alone by the learned potential PET-MAD, with every mass set to 25 u, and four hydrogens on each face, which extra anions balance (two H₂O in an oxide). Restraints kept it within 21 Å, the anions apart, and each hydrogen on an anion near its face. That potential, with D3's dispersion, laid the sheet on the film and set the stack's height. Then r²SCAN+rVV10 relaxed its atoms for up to about eight steps at Γ, and r²SCAN at one other k-point lined up the sheet and the film's middle by the potentials at their atoms. The insulator's edges are medians over 6 cells of the glass alone, which PET-MAD quenched and r²SCAN relaxed. They are from PBE0 with 1/ε∞ of exact exchange, in one snapshot of PET-MAD's zero-point and 300 K vibrations. The sheet is cut from the 2H crystal, as r²SCAN+rVV10 relaxes that. Its edges are the free sheet's in HSE06, each moved as spin–orbit coupling moves r²SCAN's. The code is our DFT code, but for the crystal, the spin–orbit shifts and the glass's ε∞, which are VASP's.", "check_against_measurements": {"summary": "This method failed its check, against 20 barriers for holes by photoemission on MoS₂ and WS₂ of one or more layers. A change of insulator was 1.31 eV off (root mean square), where 0.5 was allowed and predicting no change gives 1.28. The values were 1.0 eV off, and the worst, one each of TiO₂ and ZnO, 2.5 eV. Three changes of channel on silica were 0.95 eV off, against 0.57. Six conduction edges by internal photoemission were from 0.4 eV too low to 1.4 eV too high. These figures are from before hydrogen was tethered to the anions in the melt. The channel's gap, which the barrier for electrons subtracts, is unchecked, as are the density, the permittivity and the bonds.", "properties": {}}, "caveats": ["The barriers rest on the dipoles of the film's faces, which the potential and the assumed amount of hydrogen set, and the standard errors leave that out. The potential feels no long-range field, and nothing keeps a film unpolarised. So a stack's barriers are for the film's middle, between faces whose own can differ by 2 eV. An insulator that is grown on a sheet may meet it quite differently, and its screening of the sheet's gap isn't included.", "A stack has a gap if r²SCAN gives it over 0.3 eV at its one k-point. The others are averaged in, and the mean is unsound if they are the majority.", "By our own rule, a cell is partly crystallised if its cations' strongest Bragg peak is over half a perfect crystal's. Glassy ones have 0.15 to 0.4 of it, and some lie between.", "The hybrid's gaps of these glasses can miss those of real films by about 2 eV either way. Silica's is 9.9 eV against a measured 8.9 (Afanas'ev and Stesmans, 2000).", "The quick quench leaves defects in some films, such as molecules of water, or silicon with under four anions."], "this_stack": {"electron_barrier_ev": 1.87, "hole_barrier_ev": 0.185, "r2scan_gap_at_one_k_point_ev": 0.472}, "mean_of_all_stacks": {"electron_barrier_ev": 1.751, "hole_barrier_ev": 0.305, "percent_with_a_gap": 93.75}, "partly_crystallised": false, "strongest_bragg_peak_of_the_cations": 0.121, "closest_pair_across_without_hydrogen": {"atoms": "Se–Mg", "angstrom": 2.66}, "hydrogens_on_no_anion": 0, "quench_ps": 15.3, "structure_from_learned_potential": {"lattice_angstrom": [[11.424, 0.0, 0.0], [-5.712, 9.894, 0.0], [0.0, 0.0, 26.219]], "sites_fractional": [["W", 0.1285, 0.6327, 0.0643], ["Se", 0.7971, 0.2993, 0.0002], ["Se", 0.7962, 0.2999, 0.1278], ["W", 0.2971, 0.9667, 0.0646], ["Se", 0.9636, 0.6329, 0.0002], ["Se", 0.9623, 0.6323, 0.1278], ["W", 0.1298, 0.1331, 0.0647], ["Se", 0.7964, 0.7992, 0.0003], ["Se", 0.7952, 0.7994, 0.1238], ["W", 0.2964, 0.4675, 0.0653], ["Se", 0.9644, 0.1342, 0.001], ["Se", 0.9614, 0.1327, 0.1271], ["W", 0.4636, 0.8001, 0.0642], ["Se", 0.1304, 0.4671, 0.0016], ["Se", 0.129, 0.4666, 0.1284], ["W", 0.4623, 0.2983, 0.0643], ["Se", 0.1308, 0.9668, 0.0013], ["Se", 0.1303, 0.9664, 0.1281], ["W", 0.6269, 0.6311, 0.0633], ["Se", 0.2963, 0.3016, 0.0024], ["Se", 0.2963, 0.2995, 0.1284], ["W", 0.7953, 0.9679, 0.0632], ["Se", 0.4613, 0.6331, 0.001], ["Se", 0.4636, 0.634, 0.1281], ["W", 0.6307, 0.1333, 0.064], ["Se", 0.2962, 0.7999, 0.001], ["Se", 0.2955, 0.7982, 0.1268], ["W", 0.7974, 0.466, 0.0636], ["Se", 0.4628, 0.1324, 0.0008], ["Se", 0.4644, 0.1326, 0.1278], ["W", 0.9649, 0.7993, 0.064], ["Se", 0.6289, 0.4644, 0.0002], ["Se", 0.6294, 0.4652, 0.126], ["W", 0.9627, 0.3004, 0.0645], ["Se", 0.6287, 0.9663, 0.9998], ["Se", 0.6297, 0.9667, 0.1277], ["N", 0.3001, 0.4773, 0.6105], ["Mg", 0.3696, 0.6976, 0.611], ["Mg", 0.6072, 0.1149, 0.4911], ["Mg", 0.4717, 0.9813, 0.7436], ["Mg", 0.9599, 0.8765, 0.3022], ["O", 0.9475, 0.9706, 0.8863], ["Mg", 0.6302, 0.4754, 0.7104], ["Mg", 0.6951, 0.1654, 0.6846], ["O", 0.3146, 0.3092, 0.3589], ["O", 0.7519, 0.8822, 0.4194], ["O", 0.1957, 0.7415, 0.4182], ["Mg", 0.9518, 0.9349, 0.4161], ["N", 0.4879, 0.7595, 0.3441], ["N", 0.2991, 0.7075, 0.5331], ["O", 0.461, 0.7995, 0.7438], ["Mg", 0.3876, 0.665, 0.2759], ["Mg", 0.0156, 0.506, 0.3271], ["Mg", 0.5275, 0.2956, 0.5048], ["Mg", 0.1597, 0.4516, 0.6672], ["Mg", 0.1053, 0.1313, 0.8505], ["O", 0.755, 0.1166, 0.8698], ["Mg", 0.7043, 0.8593, 0.3481], ["N", 0.178, 0.1372, 0.541], ["Mg", 0.4513, 0.8, 0.8206], ["O", 0.3811, 0.4848, 0.2723], ["O", 0.594, 0.4512, 0.3257], ["N", 0.0466, 0.7579, 0.3075], ["O", 0.2485, 0.1222, 0.2779], ["Mg", 0.332, 0.0659, 0.8498], ["O", 0.8139, 0.1813, 0.4306], ["N", 0.7808, 0.9173, 0.7179], ["Mg", 0.7762, 0.9598, 0.8811], ["Mg", 0.4741, 0.6285, 0.3957], ["N", 0.4013, 0.9498, 0.8218], ["O", 0.8973, 0.9732, 0.5035], ["Mg", 0.0177, 0.9098, 0.5265], ["Mg", 0.5927, 0.1086, 0.8414], ["O", 0.0956, 0.3037, 0.891], ["Mg", 0.0954, 0.5976, 0.8227], ["N", 0.5381, 0.994, 0.6562], ["O", 0.7689, 0.4601, 0.7497], ["O", 0.5132, 0.2411, 0.8448], ["Mg", 0.284, 0.0482, 0.562], ["Mg", 0.5862, 0.6039, 0.2863], ["O", 0.9468, 0.7488, 0.6799], ["Mg", 0.2075, 0.6041, 0.4623], ["Mg", 0.2102, 0.1555, 0.4627], ["O", 0.6653, 0.0006, 0.5324], ["Mg", 0.3683, 0.041, 0.2802], ["Mg", 0.2596, 0.4628, 0.8583], ["Mg", 0.0281, 0.9341, 0.6377], ["O", 0.0922, 0.0761, 0.6968], ["Mg", 0.93, 0.1018, 0.6786], ["Mg", 0.1545, 0.491, 0.5631], ["O", 0.2781, 0.6214, 0.8235], ["Mg", 0.219, 0.8835, 0.7825], ["Mg", 0.1733, 0.4029, 0.2798], ["N", 0.9866, 0.5499, 0.5857], ["Mg", 0.6094, 0.0846, 0.5893], ["Mg", 0.9884, 0.6364, 0.4296], ["O", 0.2974, 0.9725, 0.717], ["O", 0.0612, 0.3652, 0.3493], ["Mg", 0.7505, 0.7468, 0.6697], ["O", 0.1927, 0.8943, 0.6188], ["O", 0.4822, 0.1187, 0.5441], ["Mg", 0.7589, 0.0326, 0.7797], ["O", 0.9982, 0.3135, 0.5382], ["Mg", 0.5702, 0.9177, 0.281], ["Mg", 0.3952, 0.4244, 0.7651], ["O", 0.1533, 0.0058, 0.4086], ["Mg", 0.5605, 0.5867, 0.5863], ["O", 0.3765, 0.1886, 0.6311], ["O", 0.7073, 0.2709, 0.6214], ["O", 0.9304, 0.9513, 0.2391], ["O", 0.9067, 0.035, 0.6107], ["N", 0.7422, 0.0522, 0.3203], ["O", 0.0639, 0.2357, 0.2466], ["Mg", 0.7751, 0.0144, 0.4691], ["Mg", 0.9117, 0.6572, 0.7486], ["Mg", 0.7581, 0.8024, 0.2216], ["Mg", 0.6486, 0.0753, 0.3819], ["O", 0.268, 0.3201, 0.8174], ["Mg", 0.3009, 0.869, 0.4792], ["Mg", 0.8667, 0.6306, 0.6139], ["O", 0.4082, 0.2329, 0.4468], ["O", 0.107, 0.695, 0.7573], ["O", 0.434, 0.4982, 0.8876], ["O", 0.9763, 0.03, 0.3435], ["Mg", 0.98, 0.8413, 0.8507], ["N", 0.3877, 0.8842, 0.2501], ["O", 0.2648, 0.1541, 0.897], ["Mg", 0.6904, 0.7595, 0.7761], ["O", 0.0021, 0.4828, 0.4613], ["Mg", 0.5938, 0.2889, 0.7767], ["Mg", 0.2919, 0.1491, 0.704], ["O", 0.0808, 0.2137, 0.4311], ["O", 0.3136, 0.5215, 0.4418], ["Mg", 0.2762, 0.6494, 0.743], ["Mg", 0.2075, 0.3743, 0.3924], ["Mg", 0.5709, 0.3339, 0.6141], ["Mg", 0.9786, 0.9691, 0.7575], ["N", 0.664, 0.5378, 0.6383], ["O", 0.8948, 0.7404, 0.4381], ["Mg", 0.9305, 0.1703, 0.3707], ["Mg", 0.1619, 0.8618, 0.3694], ["O", 0.5238, 0.228, 0.2645], ["Mg", 0.3865, 0.8339, 0.3812], ["O", 0.9683, 0.1352, 0.7958], ["O", 0.8605, 0.5103, 0.3752], ["O", 0.7366, 0.6193, 0.2337], ["O", 0.5576, 0.7259, 0.6359], ["O", 0.4864, 0.4111, 0.5466], ["N", 0.9563, 0.3036, 0.691], ["Mg", 0.3065, 0.302, 0.5862], ["O", 0.7729, 0.7318, 0.3239], ["O", 0.1809, 0.5795, 0.2795], ["Mg", 0.491, 0.3766, 0.3937], ["Mg", 0.4595, 0.518, 0.4896], ["Mg", 0.1464, 0.7429, 0.5677], ["O", 0.2683, 0.4648, 0.7271], ["Mg", 0.8999, 0.384, 0.6316], ["Mg", 0.899, 0.0897, 0.2745], ["Mg", 0.7735, 0.8916, 0.5659], ["Mg", 0.8619, 0.3511, 0.7534], ["O", 0.352, 0.9735, 0.3495], ["O", 0.6485, 0.8572, 0.8277], ["Mg", 0.0921, 0.3137, 0.7614], ["Mg", 0.9314, 0.2494, 0.8502], ["O", 0.8871, 0.7992, 0.5826], ["N", 0.586, 0.5581, 0.4298], ["Mg", 0.669, 0.3297, 0.3162], ["O", 0.7106, 0.3204, 0.4919], ["Mg", 0.8898, 0.4215, 0.5264], ["Mg", 0.0088, 0.146, 0.5529], ["O", 0.5621, 0.59, 0.739], ["Mg", 0.399, 0.3254, 0.2903], ["Mg", 0.1152, 0.1068, 0.228], ["O", 0.1431, 0.9902, 0.8119], ["O", 0.5996, 0.714, 0.5246], ["Mg", 0.4371, 0.5603, 0.6785], ["Mg", 0.3748, 0.011, 0.649], ["Mg", 0.7268, 0.7323, 0.467], ["Mg", 0.7822, 0.3475, 0.4215], ["O", 0.4602, 0.3087, 0.7344], ["Mg", 0.8512, 0.6127, 0.291], ["Mg", 0.592, 0.8672, 0.6871], ["Mg", 0.4117, 0.3255, 0.869], ["O", 0.8475, 0.4351, 0.2787], ["O", 0.004, 0.4039, 0.805], ["Mg", 0.7488, 0.6091, 0.3841], ["O", 0.6145, 0.2311, 0.3801], ["Mg", 0.188, 0.748, 0.2653], ["O", 0.1662, 0.8787, 0.5166], ["O", 0.0355, 0.7018, 0.8657], ["O", 0.8716, 0.7766, 0.7885], ["O", 0.5905, 0.7684, 0.2484], ["Mg", 0.4279, 0.0995, 0.4064], ["Mg", 0.9952, 0.3032, 0.4644], ["N", 0.6719, 0.16, 0.7625], ["Mg", 0.5049, 0.8217, 0.5105], ["Mg", 0.1442, 0.7714, 0.682], ["N", 0.4888, 0.9631, 0.4424], ["O", 0.2328, 0.6589, 0.6672], ["Mg", 0.1754, 0.1235, 0.3485], ["H", 0.856, 0.4056, 0.2453], ["H", 0.711, 0.5595, 0.2047], ["H", 0.5468, 0.2307, 0.2291], ["H", 0.4034, 0.8889, 0.2116], ["H", 0.4914, 0.5639, 0.9121], ["H", 0.047, 0.694, 0.9016], ["H", 0.2361, 0.1221, 0.9311], ["H", 0.0828, 0.2869, 0.927]]}, "structure_after_r2scan": {"lattice_angstrom": [[11.424, 0.0, 0.0], [-5.712, 9.894, 0.0], [0.0, 0.0, 26.219]], "sites_fractional": [["W", 0.0729, 0.6, 0.0653], ["Se", 0.7415, 0.2674, 0.0012], ["Se", 0.7411, 0.2679, 0.1291], ["W", 0.2414, 0.9345, 0.0654], ["Se", 0.9076, 0.5998, 0.0005], ["Se", 0.9076, 0.6011, 0.1287], ["W", 0.0728, 0.0999, 0.0656], ["Se", 0.7404, 0.7667, 0.0008], ["Se", 0.741, 0.7687, 0.1248], ["W", 0.2403, 0.4358, 0.0669], ["Se", 0.9097, 0.1029, 0.0005], ["Se", 0.9057, 0.1002, 0.1289], ["W", 0.4083, 0.7677, 0.0659], ["Se", 0.0742, 0.4346, 0.0023], ["Se", 0.0723, 0.4339, 0.1301], ["W", 0.4074, 0.2657, 0.0656], ["Se", 0.076, 0.9359, 0.0008], ["Se", 0.075, 0.9334, 0.129], ["W", 0.5704, 0.5983, 0.0646], ["Se", 0.2408, 0.2698, 0.0037], ["Se", 0.2408, 0.2665, 0.1299], ["W", 0.7414, 0.9372, 0.0636], ["Se", 0.4043, 0.6007, 0.0021], ["Se", 0.4084, 0.6018, 0.1303], ["W", 0.5749, 0.1005, 0.0652], ["Se", 0.2409, 0.7674, 0.0019], ["Se", 0.2393, 0.7662, 0.1288], ["W", 0.7409, 0.4343, 0.0649], ["Se", 0.4088, 0.1, 0.0018], ["Se", 0.4082, 0.0997, 0.1294], ["W", 0.9104, 0.7678, 0.064], ["Se", 0.5728, 0.4319, 0.0012], ["Se", 0.573, 0.433, 0.1284], ["W", 0.9075, 0.267, 0.0654], ["Se", 0.5726, 0.9341, 0.0006], ["Se", 0.5766, 0.935, 0.129], ["N", 0.3187, 0.4886, 0.6094], ["Mg", 0.3872, 0.7026, 0.6094], ["Mg", 0.5976, 0.1174, 0.4988], ["Mg", 0.4949, 0.9907, 0.7438], ["Mg", 0.9592, 0.8814, 0.3015], ["O", 0.976, 0.9814, 0.8891], ["Mg", 0.6508, 0.4791, 0.7071], ["Mg", 0.7125, 0.1861, 0.6886], ["O", 0.3171, 0.3154, 0.3567], ["O", 0.7627, 0.8978, 0.4183], ["O", 0.1938, 0.7449, 0.4165], ["Mg", 0.96, 0.9424, 0.4167], ["N", 0.4855, 0.7602, 0.3422], ["N", 0.3024, 0.7106, 0.5302], ["O", 0.4861, 0.809, 0.7455], ["Mg", 0.3843, 0.6654, 0.2732], ["Mg", 0.0113, 0.4972, 0.3243], ["Mg", 0.5336, 0.311, 0.5014], ["Mg", 0.1851, 0.4616, 0.6679], ["Mg", 0.1327, 0.1443, 0.8504], ["O", 0.7792, 0.1279, 0.8777], ["Mg", 0.7013, 0.8619, 0.3489], ["N", 0.1733, 0.1398, 0.5466], ["Mg", 0.4786, 0.8128, 0.8215], ["O", 0.3794, 0.4848, 0.2688], ["O", 0.5956, 0.4572, 0.3239], ["N", 0.0465, 0.7643, 0.3055], ["O", 0.2522, 0.1277, 0.2762], ["Mg", 0.3592, 0.0821, 0.8487], ["O", 0.8194, 0.1882, 0.429], ["N", 0.8042, 0.9243, 0.7164], ["Mg", 0.8063, 0.9732, 0.8796], ["Mg", 0.4616, 0.6198, 0.3912], ["N", 0.4265, 0.9615, 0.8234], ["O", 0.8968, 0.9719, 0.5065], ["Mg", 0.0256, 0.9283, 0.536], ["Mg", 0.6204, 0.1187, 0.8439], ["O", 0.1186, 0.3129, 0.8915], ["Mg", 0.1244, 0.6088, 0.825], ["N", 0.5677, 0.0112, 0.6607], ["O", 0.7916, 0.4689, 0.7489], ["O", 0.541, 0.2557, 0.8479], ["Mg", 0.2926, 0.0593, 0.5644], ["Mg", 0.5825, 0.6043, 0.2841], ["O", 0.9797, 0.745, 0.6811], ["Mg", 0.2041, 0.6069, 0.4609], ["Mg", 0.2107, 0.1579, 0.4661], ["O", 0.6635, 0.001, 0.53], ["Mg", 0.3712, 0.0445, 0.2784], ["Mg", 0.2854, 0.4711, 0.8596], ["Mg", 0.0636, 0.9252, 0.6465], ["O", 0.1074, 0.0788, 0.6942], ["Mg", 0.9411, 0.106, 0.6743], ["Mg", 0.168, 0.501, 0.5623], ["O", 0.3071, 0.6317, 0.826], ["Mg", 0.2429, 0.892, 0.7837], ["Mg", 0.1732, 0.4018, 0.2776], ["N", 0.0026, 0.559, 0.586], ["Mg", 0.6908, 0.0891, 0.5978], ["Mg", 0.9847, 0.6375, 0.4246], ["O", 0.318, 0.9777, 0.7165], ["O", 0.0603, 0.3595, 0.3466], ["Mg", 0.7689, 0.7603, 0.6626], ["O", 0.2186, 0.9001, 0.6194], ["O", 0.4869, 0.1489, 0.5466], ["Mg", 0.7829, 0.041, 0.7766], ["O", 0.0076, 0.3262, 0.5365], ["Mg", 0.5673, 0.9179, 0.2804], ["Mg", 0.4189, 0.429, 0.7653], ["O", 0.1608, 0.0106, 0.4089], ["Mg", 0.5679, 0.5865, 0.5836], ["O", 0.3893, 0.1967, 0.6329], ["O", 0.7352, 0.2789, 0.6212], ["O", 0.9295, 0.9554, 0.2374], ["O", 0.8582, 0.0695, 0.606], ["N", 0.7405, 0.0536, 0.3199], ["O", 0.0593, 0.2396, 0.2409], ["Mg", 0.7817, 0.0237, 0.47], ["Mg", 0.9374, 0.6646, 0.7495], ["Mg", 0.7567, 0.8023, 0.2252], ["Mg", 0.6507, 0.0835, 0.3832], ["O", 0.2994, 0.3303, 0.8205], ["Mg", 0.2922, 0.8715, 0.4772], ["Mg", 0.883, 0.6334, 0.6168], ["O", 0.4058, 0.2381, 0.446], ["O", 0.1344, 0.7018, 0.7597], ["O", 0.4545, 0.506, 0.8953], ["O", 0.9849, 0.0378, 0.3416], ["Mg", 0.0085, 0.8543, 0.851], ["N", 0.3843, 0.8841, 0.248], ["O", 0.2896, 0.1641, 0.8987], ["Mg", 0.7158, 0.7678, 0.7738], ["O", 0.9979, 0.4862, 0.4585], ["Mg", 0.6207, 0.3025, 0.7796], ["Mg", 0.3128, 0.1552, 0.7044], ["O", 0.0793, 0.211, 0.4322], ["O", 0.3058, 0.5204, 0.4394], ["Mg", 0.3035, 0.6553, 0.7451], ["Mg", 0.2033, 0.3691, 0.3916], ["Mg", 0.5839, 0.3218, 0.6082], ["Mg", 0.9977, 0.9785, 0.7568], ["N", 0.6769, 0.5382, 0.6341], ["O", 0.8919, 0.7421, 0.4306], ["Mg", 0.9277, 0.166, 0.3706], ["Mg", 0.1635, 0.8658, 0.3676], ["O", 0.5283, 0.2321, 0.2648], ["Mg", 0.3894, 0.8401, 0.3811], ["O", 0.9898, 0.1431, 0.7975], ["O", 0.8566, 0.5072, 0.3705], ["O", 0.734, 0.618, 0.2311], ["O", 0.5807, 0.7385, 0.6337], ["O", 0.4843, 0.4201, 0.5417], ["N", 0.9839, 0.3167, 0.693], ["Mg", 0.3164, 0.3098, 0.5868], ["O", 0.769, 0.7383, 0.3186], ["O", 0.1775, 0.578, 0.277], ["Mg", 0.4921, 0.3792, 0.3925], ["Mg", 0.4595, 0.528, 0.4874], ["Mg", 0.1596, 0.7499, 0.5674], ["O", 0.2916, 0.4694, 0.7281], ["Mg", 0.9252, 0.3935, 0.6326], ["Mg", 0.8975, 0.0955, 0.273], ["Mg", 0.765, 0.8929, 0.5662], ["Mg", 0.8886, 0.3643, 0.7552], ["O", 0.3544, 0.9784, 0.3481], ["O", 0.6779, 0.8697, 0.8268], ["Mg", 0.1076, 0.3213, 0.7597], ["Mg", 0.9518, 0.2583, 0.8518], ["O", 0.899, 0.8279, 0.5971], ["N", 0.584, 0.5649, 0.4263], ["Mg", 0.6743, 0.338, 0.3171], ["O", 0.7155, 0.328, 0.4925], ["Mg", 0.8955, 0.4282, 0.5275], ["Mg", 0.0047, 0.1554, 0.5545], ["O", 0.585, 0.5954, 0.738], ["Mg", 0.4031, 0.329, 0.2887], ["Mg", 0.1149, 0.1108, 0.229], ["O", 0.1693, 0.004, 0.8116], ["O", 0.6035, 0.7211, 0.5226], ["Mg", 0.461, 0.5685, 0.6776], ["Mg", 0.4047, 0.0238, 0.6467], ["Mg", 0.7272, 0.7392, 0.4628], ["Mg", 0.7849, 0.3512, 0.4223], ["O", 0.4838, 0.3125, 0.7358], ["Mg", 0.8541, 0.6157, 0.2876], ["Mg", 0.6132, 0.8761, 0.6876], ["Mg", 0.4383, 0.3383, 0.8726], ["O", 0.8482, 0.4369, 0.2751], ["O", 0.0289, 0.4147, 0.8072], ["Mg", 0.7444, 0.6118, 0.3794], ["O", 0.6138, 0.2378, 0.3809], ["Mg", 0.1865, 0.7491, 0.2653], ["O", 0.1654, 0.8866, 0.519], ["O", 0.0756, 0.7244, 0.8677], ["O", 0.8976, 0.786, 0.7894], ["O", 0.5826, 0.7674, 0.2442], ["Mg", 0.4264, 0.1029, 0.4068], ["Mg", 0.9982, 0.3102, 0.4629], ["N", 0.7011, 0.1739, 0.7665], ["Mg", 0.5045, 0.8286, 0.5053], ["Mg", 0.1765, 0.776, 0.684], ["N", 0.4858, 0.9695, 0.4438], ["O", 0.263, 0.6666, 0.6694], ["Mg", 0.1825, 0.1268, 0.3483], ["H", 0.8547, 0.4052, 0.2418], ["H", 0.7043, 0.5523, 0.2041], ["H", 0.56, 0.2392, 0.2303], ["H", 0.4016, 0.8866, 0.2097], ["H", 0.5286, 0.5905, 0.9063], ["H", 0.1272, 0.7491, 0.8988], ["H", 0.2492, 0.1214, 0.9303], ["H", 0.1111, 0.2916, 0.9272]]}, "definitions": "The barrier for holes is the channel's valence edge less the insulator's, and that for electrons is the insulator's conduction edge less the channel's. By our own rule, the glass's valence edge passes over one filled level for every 20 anions, which in oxides usually puts it 0.2 to 0.7 eV under the highest, and with nitrogen can put it further. Its conduction edge passes over up to as many empty levels that are spread over fewer than ten atoms.", "run_times": ["r²SCAN and HSE06 on the channel in our DFT code, 2 runs (3 to 12 atoms): 24 to 45 s each on 16 vCPUs (AMD EPYC, Intel Xeon).", "melt, quench and vibrations of the glass with PET-MAD, 6 runs (136 atoms): 2,658 to 3,147 s each on 4 vCPUs (AMD EPYC).", "r²SCAN relaxation of the glass in our DFT code, 6 runs (136 atoms): 67 to 724 s each on 16 vCPUs (AMD EPYC, Intel Xeon).", "levels of the glass in our DFT code, once with HSE06 and twice with dielectric-dependent PBE0, 6 runs (136 atoms): 313 to 885 s each on 16 vCPUs (AMD EPYC, Intel Xeon).", "melt and quench of the film with PET-MAD, 16 runs (172 atoms): 2,345 to 2,972 s each on 4 vCPUs (AMD EPYC).", "relaxation of the sheet on the film with PET-MAD and D3, 16 runs (208 atoms): 515 to 872 s each on 4 vCPUs (AMD EPYC).", "r²SCAN+rVV10 relaxation of the stack in our DFT code, 16 runs (208 atoms): 94 to 367 s each on 16 vCPUs (AMD EPYC, Intel Xeon)."]}